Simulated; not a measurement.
{"formula": "RbCO2N5", "space_group": "Cc", "property": "lattice thermal conductivity", "of": {"temperature_K": 600}, "method": {"name": "the phonons' Boltzmann equation by relaxation times, with three-phonon and isotope scattering, and wave-like tunnelling between branches, on forces from r²SCAN", "program": "The DFT code and phono3py 4.13, with our own scripts for the force constants", "known_error": "In our tests near 300 K, some in PBEsol, crystals that were too anharmonic for this method or had imaginary modes came out at 0.3 to 4 times the measured value."}, "notes": ["An element's sites are numbered in the order in which the structure lists them.", "Wavevectors q are in the reciprocal axes of the conventional cell.", "The remaining notes are on the crystal's structure and ground state.", "The gap in r²SCAN is typically 20 to 30% too narrow, by our tests."], "caution": "Some of these results are doubtful; see the notes after them.", "structure": {"cell": {"a": 12.038, "b": 5.159, "c": 8.805, "beta": 93.95}, "sites": [["Rb", "4a", 0, 0.0562, 0], ["C", "4a", 0.2489, 0.263, 0.7807], ["O", "4a", 0.2253, 0.0967, 0.4252], ["O", "4a", 0.3926, 0.0491, 0.9061], ["N", "4a", 0.1396, 0.4981, 0.1514], ["N", "4a", 0.1413, 0.2935, 0.7396], ["N", "4a", 0.2429, 0.4096, 0.1416], ["N", "4a", 0.2911, 0.0585, 0.8769], ["N", "4a", 0.314, 0.4417, 0.7235]], "relaxed_in": "r²SCAN", "starting_structure": "a measured one from the Crystallography Open Database"}, "values": {"conductivity_W_per_m_K": null}, "ground_state": {"method": "r²SCAN", "program": "dft", "energy_above_hull_meV_per_atom": 626, "magnetic_order": "none"}, "notes_on_the_results": {"notes": ["The conductivity isn't settled, since the fitted force constants give imaginary phonons, among them one of 18i cm⁻¹ at the zone-boundary point q = (1, 0, 0) (in the Brillouin zone of Cc), with 47% of its kinetic energy on N (17% on N3 and 12% on N1), 37% on O (29% on O2) and 14% on Rb, so the crystal may be unstable at 0 K in this method, though the error from the fit or the k-points can be as large in a soft mode.", "With the imaginary modes simply left out, phono3py gives 0.42 W/(m K) at 600 K, as a mean over directions, with principal values from 0.30 to 0.52. That is by relaxation times and tunnelling, and without four-phonon scattering. It may be far off, and counts as no value. In our test in DFT, five real crystals with modes of up to 110i cm⁻¹ came out at 0.3 to 1.9 times their measured conductivities.", "In its harmonic spectrum, by frozen waves, a mode at Γ or on the zone's boundary is too soft, beside the calculation's noise, to be sure of its frequency or that it's real."]}, "run_times": {"this_property": ["Drawing of randomly displaced supercells: 3 s on 4 vCPUs (AMD EPYC).", "r²SCAN single point, 124 runs: from 5 s (72 atoms, 4 k-points) to 15 s (90 atoms, 6 k-points) on 16 vCPUs, summing to 19 min.", "r²SCAN single point, 22 runs: from 16 s (54 atoms, 4 k-points) to 21 s (54 atoms, 6 k-points) on 4 vCPUs (AMD EPYC), summing to 6.4 min.", "r²SCAN DFPT permittivity and Born charges with their ground state (18 atoms, 30 k-points, further k-points of its own for the field's response): 12 s on 4 vCPUs (AMD EPYC 9R45).", "phono3py, harmonic phonons, after a fit of force constants to given forces (18 atoms, 450 q-points): 6.0 min on 16 vCPUs (AMD EPYC).", "phono3py, phonon Boltzmann transport by relaxation times with three-phonon scattering, after a fit of force constants to given forces (18 atoms, 450 q-points): 7.5 min on 16 vCPUs (AMD EPYC).", "Together these used 9.0 vCPU-hours."]}}